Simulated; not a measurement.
{"formula": "LiTlCo2F8", "space_group": "Cmmm", "property": "band gap", "method": {"name": "HSE06, without phonons or spin–orbit coupling, but for the values that name the coupling", "program": "dft", "known_error": "In our tests on 44 magnetic insulators of 3d metals, HSE06 missed the measured gap, mostly an edge of absorption, by 0.7 eV on average, and was usually too wide."}, "notes": ["Whether the gap is direct is judged in the zone of the magnetic cell, which is twice as large as the crystal's primitive cell and folds its bands.", "That is with the moments along c, and is only an estimate, since a magnet's band edges may be other states in the two methods.", "The remaining notes are on the crystal's structure and ground state.", "r²SCAN+U can choose the wrong magnetic order, or give one to a crystal that really has none."], "values": {"band_gap_eV": 2.36, "gap_type": "indirect", "least_direct_gap_eV": 2.41, "band_gap_with_spin_orbit_eV": 2.37, "sizes_of_the_largest_moments_within_atomic_spheres_μB": {"Co": 2.64}}, "structure": {"cell": {"a": 6.794, "b": 6.873, "c": 6.396}, "sites": [["Li", "2a", 0, 0, 0], ["Tl", "2d", 0, 0, 0.5], ["Co", "4l", 0, 0.5, 0.2339], ["F", "4i", 0, 0.3046, 0], ["F", "4j", 0, 0.3197, 0.5], ["F", "8o", 0.2015, 0, 0.2398]], "relaxed_in": "r²SCAN+U (U = 2.3 eV on Co)", "starting_structure": "a calculated one from the Alexandria database"}, "ground_state": {"method": "r²SCAN+U", "program": "dft", "energy_above_hull_meV_per_atom": 41, "band_gap_eV": 1.54, "band_gap_with_spin_orbit_eV": 1.55, "magnetic_order": "antiferromagnetic"}, "notes_on_the_results": {"notes": ["The gap with spin–orbit coupling is HSE06's, plus the 0.01 eV that the coupling adds to the gap in r²SCAN+U on this structure."]}, "run_times": {"this_property": ["HSE06 single point with band energies (24 atoms, 30 k-points, bands at 4 k-points, spin-polarised): 73 s on 16 vCPUs (Intel Xeon)."]}}